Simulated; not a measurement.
{"formula": "Rb2Sn(OH)6", "space_group": "R-3", "property": "electric field gradients and quadrupole couplings", "method": {"name": "r²SCAN", "program": "dft", "known_error": "In our tests on 74 crystals, 83 quadrupole couplings of various elements lay typically 10% from the measured ones, and within 25% four times in five, though small ones can be far off."}, "notes": ["The gradients are for atoms at rest. Vzz is the tensor's principal value of largest size. A coupling is the size of eQVzz/h, for the isotope's tabulated quadrupole moment Q (Stone, IAEA, INDC(NDS)-0833, 2021).", "Spin–orbit coupling is left out, which can move the gradients at and beside Sn. In our tests it moved some heavy elements' by next to nothing, and Bi's in Bi₂Se₃ by over half.", "Our tests had no ²H. Where water or a CH₃, NH₃ or NH₄ group turns, a measured coupling is an average, and can be far smaller.", "The remaining notes are on the crystal's structure and ground state.", "The gap in r²SCAN is typically 20 to 30% too narrow, by our tests."], "caution": "Some of these results are doubtful; see the notes after them.", "structure": {"cell": {"a": 6.793, "c": 12.818}, "sites": [["Rb", "6c", 0, 0, 0.291], ["Sn", "3a", 0, 0, 0], ["O", "18f", 0.0506, 0.4715, 0.7597], ["H", "18f", 0.0148, 0.5698, 0.8011]], "relaxed_in": "r²SCAN", "starting_structure": "a calculated one, made by putting other elements into a structure from the Materials Project or the Crystallography Open Database and relaxing it with the learned potential PET-OMat"}, "values": {"sites": {"Rb": {"Vzz_1e21_V_per_m2": -2.32, "asymmetry": 0.0, "Vzz_axis": "along c", "isotope": "87Rb", "quadrupole_coupling_size_MHz": 7.49, "highest_NQR_line_MHz": 3.74}, "Sn": {"Vzz_1e21_V_per_m2": -3.01, "asymmetry": 0.0}, "O": {"Vzz_1e21_V_per_m2": 11.5, "asymmetry": 0.82, "isotope": "17O", "quadrupole_coupling_size_MHz": 7.11, "highest_NQR_line_MHz": 1.94}, "H": {"Vzz_1e21_V_per_m2": 3.84, "asymmetry": 0.03, "isotope": "2H", "quadrupole_coupling_size_MHz": 0.265, "highest_NQR_line_MHz": 0.201}}}, "ground_state": {"method": "r²SCAN", "program": "dft", "energy_above_hull_meV_per_atom": 0, "magnetic_order": "none"}, "notes_on_the_results": {"notes": ["Where the asymmetry is near 1, Vzz's sign and axis say little."]}, "run_times": {"this_property": ["r²SCAN single point with electric field gradients (15 atoms, 7×7×7 k-mesh): 5 s on 16 vCPUs (Intel Xeon)."]}}